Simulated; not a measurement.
{"formula": "In3GaBi2", "space_group": "Pmc2_1", "property": "relaxed structure and formation energy", "method": {"name": "r²SCAN+rVV10", "program": "dft"}, "notes": ["The values with spin–orbit coupling rest on a further run, with no atom moved. All the others leave it out.", "The hull is built from a list of measured and predicted phases of these elements, in the same method. Most of those were relaxed by a learned potential and then loosely by DFT, which in a few left the potential's cell as it was.", "Without spin–orbit coupling, which lowers free atoms of Tl, Pb, Bi and Po, the cohesive energy is too high.", "The states at the Fermi level are averaged over about 0.1 eV.", "A label such as In1 counts that element's sites, in the structure's order.", "The formation energy is relative to fcc In, α-Ga and rhombohedral Bi.", "Our list of phases has no other structure of this formula, so none was compared."], "caution": "Some of these results are doubtful; see the notes after them.", "values": {"formation_energy_eV_per_atom": 0.07, "energy_above_hull_meV_per_atom": 97, "cohesive_energy_eV_per_atom": 2.61, "band_gap_eV": 0.0, "states_at_fermi_level_per_eV_per_atom": 0.35, "unenhanced_sommerfeld_coefficient_mJ_per_K2_per_mol_of_atoms": 0.82, "density_g_per_cm3": 8.36, "volume_Å3_per_atom": 27.56, "magnetic_order": "none", "formation_energy_with_spin_orbit_eV_per_atom": 0.074, "band_gap_with_spin_orbit_eV": 0.0, "states_at_fermi_level_with_spin_orbit_per_eV_per_atom": 0.35, "dimensions_of_bonding": 3, "is_polar": true, "nearest_neighbours_Å": {"In–Bi": 3.05, "Ga–Bi": 3.16, "In–In": 3.23}, "neighbours": {"In1": "7 In at 3.23 to 3.61 Å and 5 Bi (2 at 3.33, 1 at 3.44 and 2 at 3.80 Å) [cuboctahedron]", "In2": "5 Bi (4 at 3.05 to 3.12 and 1 at 3.52 Å), 4 Ga (2 at 3.23 and 2 at 3.53 Å) and 1 In at 3.50 Å", "In3": "5 Bi at 3.12 to 3.47 Å, 4 In (2 at 3.23 and 2 at 3.61 Å) and 1 Ga at 3.41 Å", "Ga": "3 Bi (2 at 3.16 and 1 at 3.17 Å), 5 In (2 at 3.23, 1 at 3.41 and 2 at 3.53 Å) and 2 Ga at 3.29 Å", "Bi1": "6 In at 3.05 to 3.52 Å and 2 Ga at 3.16 Å", "Bi2": "9 In at 3.12 to 3.80 Å and 1 Ga at 3.17 Å"}, "shortest_distances_of_other_pairs_Å": {"Bi–Bi": 3.97}, "lowest_mixture_of_other_formulas": [{"formula": "InBi", "space_group": "F-43m", "share_of_atoms": 0.667, "formation_energy_eV_per_atom": -0.04, "structure_is_from": "the Materials Project"}, {"formula": "Ga", "share_of_atoms": 0.167}, {"formula": "In", "share_of_atoms": 0.167}], "energy_above_that_mixture_meV_per_atom": 97}, "structure": {"cell": {"a": 5.036, "b": 9.989, "c": 6.575}, "sites": [["In", "2a", 0, 0.0024, 0], ["In", "2a", 0, 0.3473, 0.4676], ["In", "2b", 0.5, 0.1603, 0.8054], ["Ga", "2b", 0.5, 0.4998, 0.2635], ["Bi", "2a", 0, 0.3437, 0.9323], ["Bi", "2b", 0.5, 0.1853, 0.3317]], "relaxed_in": "r²SCAN+rVV10", "before_relaxation": {"source": "a calculated one from the Alexandria database", "space_group": "Pmc2_1", "cell": {"a": 4.96, "b": 10.131, "c": 6.832}, "sites": [["In", "2a", 0, 0.0069, 0], ["In", "2a", 0, 0.3473, 0.4282], ["In", "2b", 0.5, 0.1608, 0.7495], ["Ga", "2b", 0.5, 0.4955, 0.1712], ["Bi", "2a", 0, 0.3431, 0.8894], ["Bi", "2b", 0.5, 0.1829, 0.2773]]}}, "notes_on_the_results": {"notes": ["DFT reaches this structure both by itself and after a learned potential has taken the relaxation's first steps. No distortion of lower symmetry was looked for, except any that an order of spins or orbitals brings, so the crystal may be unstable against one.", "The crystal's relaxation moved far from the starting structure.", "The InBi in the mixture lies 13 meV per atom below a measured form, which is in space group P4/nmm (COD 9008957).", "No moments survive from a start with parallel spins."], "on_the_method": {"known_error": "On compounds with a large volume per atom in our tests, it missed measured formation enthalpies by 0.06 eV per atom and volumes by 1.7% on average. Its competing phases and elements may have used any of our builds. Put on one zero, their energies agreed within 0.13 meV per atom in nine of ten, but about one magnetic run in fifty ended in another state."}}, "run_times": {"relaxation_and_ground_state": ["The learned potential PET-MAD, first guess at the structure, which DFT may not use (12 atoms): 11 s on 4 vCPUs (AMD EPYC).", "r²SCAN+rVV10 single point, 3 runs (12 atoms): from 29 s (108 k-points, light settings) to 43 s (36 k-points, spin-polarised) on 4 vCPUs (Intel Xeon), summing to 1.8 min.", "r²SCAN+rVV10 single point (12 atoms, 108 k-points, spin-polarised, light settings): 32 s on 16 vCPUs (Intel Xeon).", "r²SCAN+rVV10 relaxation, 7 runs (12 atoms): from 7 s (48 k-points, 2 steps) to 2.5 min (288 k-points, 10 steps) on 16 vCPUs (Intel Xeon), summing to 5.7 min.", "r²SCAN+rVV10 single point with band energies (12 atoms, 140 k-points, bands at 150 k-points): 26 s on 16 vCPUs (Intel Xeon).", "r²SCAN+rVV10 single point with density of states (12 atoms, 64 k-points, 512-point k-mesh for the density of states): 27 s on 16 vCPUs (Intel Xeon).", "r²SCAN+rVV10+SOC single point with density of states (12 atoms, 64 k-points, 512-point k-mesh for the density of states): 68 s on 16 vCPUs (Intel Xeon).", "Together these used 2.3 vCPU-hours."]}}